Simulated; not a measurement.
{"formula": "CaAl2Si2O7(OH)2·H2O", "space_group": "Cmcm", "property": "relaxed structure and ground state", "method": {"name": "LDA", "program": "dft", "in_general": "The crystal is relaxed with density functional theory in a plane-wave PAW code, using LDA, the local density approximation, with spin. DFT starts from a learned potential's guess (PET-MAD or PET-OMat) where that lies near the starting structure, and from the starting structure too where the guess goes far. A few collinear magnetic orders are tried wherever a moment survives, and the relaxation keeps the starting symmetry unless such an order lowers it. All this is at 0 K, for perfectly ordered crystals, without zero-point energy, spin–orbit coupling, a Hubbard U or long-range dispersion forces.", "caveats": ["Its PAW files were made for PBE, and in tests two programs' LDA formation energies typically differed by 0.01 eV per atom, and by 0.02 in oxides."]}, "values": {"volume_Å3_per_atom": 8.57, "density_g_per_cm3": 3.21, "formation_energy_eV_per_atom": -2.717, "band_gap_eV": 5.38, "least_direct_gap_eV": 5.38, "magnetic_order": "none"}, "structure": {"cell": {"a": 5.745, "b": 8.727, "c": 12.985}, "sites": [["Ca", "4c", 0, 0.1652, 0.25], ["Al", "8d", 0.25, 0.25, 0], ["H", "8f", 0, 0.0296, 0.5661], ["H", "8f", 0, 0.1597, 0.6849], ["Si", "8f", 0, 0.4828, 0.6326], ["O", "4c", 0, 0.4469, 0.25], ["O", "4c", 0, 0.9001, 0.25], ["O", "8f", 0, 0.1411, 0.5544], ["O", "8f", 0, 0.3599, 0.0636], ["O", "16h", 0.233, 0.382, 0.6157]], "relaxed_in": "LDA", "starting_structure": "a measured one from the Crystallography Open Database", "before_relaxation": {"space_group": "Cmcm", "cell": {"a": 5.85, "b": 8.79, "c": 13.122}, "sites": [["Ca", "4c", 0, 0.1667, 0.25], ["Al", "8d", 0.25, 0.25, 0], ["H", "8f", 0, 0.0383, 0.561], ["H", "8f", 0, 0.1623, 0.6886], ["Si", "8f", 0, 0.4807, 0.6328], ["O", "4c", 0, 0.4504, 0.25], ["O", "4c", 0, 0.8899, 0.25], ["O", "8f", 0, 0.1382, 0.5477], ["O", "8f", 0, 0.3629, 0.0648], ["O", "16h", 0.2273, 0.3785, 0.617]]}}, "measured": ["Measured at 295 K: a = 5.850 Å, b = 8.790 Å and c = 13.122 Å (Kolesov et al., European Journal of Mineralogy, 2007; COD 9010839). The relaxed volume is 3.5% smaller. In the measured cell, the relaxed fractional coordinates put every atom within 0.11 Å of its measured place."], "notes_on_the_results": {"notes": ["Relaxed CaAl₂Si₂O₇(OH)₂·H₂O: space group Cmcm, 38 atoms in the primitive cell, 8.57 Å³ per atom, 3.21 g/cm³", "Neighbours: Ca has 6 O (1 at 2.31, 4 at 2.36 and 1 at 2.46 Å) [CaO₆ octahedron, angles 80 to 100°; 2 more O at 2.96 Å]. Al has 6 O (2 at 1.86, 2 at 1.90 and 2 at 1.91 Å) [AlO₆ octahedron, angles 81 to 99°]. H1 has 1 O at 0.99 Å, and faces 2 O at 2.10 Å (O–H···O 131°). H2 has 1 O at 0.99 Å, and faces 1 O at 1.70 Å (O–H···O 143°). Si has 4 O (2 at 1.62 and 2 at 1.64 Å) [SiO₄ tetrahedron, angles 101 to 112°]. O1 has 2 Si at 1.64 Å (136° apart) and 1 Ca at 2.46 Å. O2 has 2 H at 0.99 Å (117° apart) and 1 Ca at 2.31 Å. O3 has 1 H at 0.99 Å and 2 Al at 1.86 Å (Al–O–Al 101°). O4 has 1 Si at 1.64 Å and 2 Al at 1.91 Å. O5 has 1 Si at 1.62 Å, 1 Al at 1.90 Å (Si–O–Al 119°) and 1 Ca at 2.36 Å. The shortest Al–Al distance is 2.87 Å, Al–Si 3.03 Å, Si–Si 3.05 Å, Ca–Si 3.43 Å and Ca–Al 3.63 Å.", "Formation energy: −2.717 eV per atom, from fcc Ca (space group Fm-3m), fcc Al (space group Fm-3m), H₂ molecules, Si (space group Fd-3m) and O₂ molecules.", "Magnetism: no moments survive from a start with parallel spins.", "Band gap (LDA): 5.38 eV, direct, at Γ."]}, "run_times": {"this_calculation": ["The learned potential PET-MAD, first guess at the structure, which DFT may not use (38 atoms): 12 s on 4 vCPUs (Intel Xeon).", "LDA single point (38 atoms, 30 k-points, spin-polarised): 13 s on 4 vCPUs (AMD EPYC).", "LDA single point (38 atoms, 147 k-points): 7 s on 16 vCPUs (AMD EPYC).", "LDA relaxation (38 atoms, 30 k-points, 7 steps): 11 s on 16 vCPUs (AMD EPYC).", "LDA single point with band energies (38 atoms, 30 k-points, bands at 58 k-points): 10 s on 16 vCPUs (AMD EPYC).", "LDA single point with band energies (38 atoms, 30 k-points, bands at 4 k-points): 8 s on 4 vCPUs (AMD EPYC).", "Together these used 9.7 vCPU-minutes."]}}